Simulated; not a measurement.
{"formula": "CaWO4", "space_group": "I4_1/a", "property": "the elastic constants, and the bulk, shear and Young's moduli", "method": {"name": "small strains, starting from the crystal as relaxed in BEEF-vdW", "program": "VASP 6.6.1", "run_in": "BEEF-vdW", "as_run": ["VASP strained the relaxed crystal, in BEEF-vdW."], "in_general": "The cell is strained slightly along each independent direction, its atoms are relaxed, and the elastic constants are read from the stresses, in the ground state's own method and magnetic order. The moduli are Hill's means for a dense polycrystal at 0 K. They say how a perfect crystal gives at first, and nothing of when it yields or breaks. Our DFT code, VASP or ABINIT gives the forces and stresses, and our own scripts fit the constants to them. Outside our DFT code they also relax the atoms, and they correct VASP's stress for its cutoff."}, "notes": ["VASP strained the relaxed crystal, in BEEF-vdW."], "structure": {"origin_choice": 2, "cell": {"a": 5.331, "c": 11.627}, "sites": [["Ca", "4a", 0, 0.25, 0.125], ["W", "4b", 0, 0.25, 0.625], ["O", "16f", 0.1467, 0.0074, 0.7093]], "relaxed_in": "BEEF-vdW", "starting_structure": "a measured one from the Crystallography Open Database"}, "values": {"bulk_modulus_in_GPa": 68, "shear_modulus_in_GPa": 33, "Young's_modulus_in_GPa": 85}, "notes_on_the_results": {"notes": ["Elastic constants in GPa (atoms relaxed under strains of about 1%, x along a and y in the plane of a and b): C₁₁ = 125, C₁₂ = 45.3, C₁₃ = 41.1, C₃₃ = 106, C₄₄ = 28.6, C₆₆ = 35.2, C₁₆ = −9.5.", "A polycrystal, by Hill's mean: bulk modulus 67.5 GPa, shear modulus 33.0 GPa, Young's modulus 85.0 GPa, Poisson's ratio 0.29."]}, "run_times": {"this_calculation": ["The learned potential PET-OMat, finite-difference Hessian to precondition DFT's relaxation, 5 runs (12 atoms): 9 to 14 s each on 4 vCPUs (AMD EPYC), summing to 56 s.", "VASP, BEEF-vdW relaxation in a fixed cell for the elastic constants, 5 runs (12 atoms, 128 k-points): from 2.3 min (3 steps) to 20 min (5 steps) on 16 vCPUs, summing to 52 min.", "Together these used 14 vCPU-hours."]}}